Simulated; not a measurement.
{"formula": "ZnGa2O4", "space_group": "Fd-3m", "property": "the band gap in LAK, TASK, mTASK or HLE17, semilocal stand-ins for a hybrid", "method": {"name": "a meta-GGA made for gaps, starting from the crystal as relaxed in r²SCAN", "program": "VASP 6.6.1", "settings": {"functional": "TASK"}, "run_in": "TASK", "in_general": "Each meta-GGA is self-consistent on the ground state's structure and magnetic order, without spin–orbit coupling. In our tests against measured gaps, mean errors for s–p semiconductors and wide-gap insulators were: TASK +0.1 and −0.5 eV, mTASK +0.4 and +0.5, LAK −0.2 and −2.4, HLE17 −0.3 and −1.7, and r²SCAN −0.6 and −2.5. All were low for oxides with empty d shells, and TASK averaged −0.7 in oxides and fluorides. VASP gives the levels, and our own scripts find the band edges. Any check in GPAW calls Libxc through a wrapper of our own for LAK and HLE17, and makes some of its PAW files afresh."}, "values": {"band_gap_in_TASK_in_eV": 4.27, "excess_of_the_least_direct_gap_over_the_band_gap_in_TASK_in_eV": 0.17}, "structure": {"origin_choice": 2, "cell": {"a": 8.328}, "sites": [["Zn", "8a", 0.125, 0.125, 0.125], ["Ga", "16d", 0.5, 0.5, 0.5], ["O", "32e", 0.2616, 0.2616, 0.2616]], "relaxed_in": "r²SCAN", "starting_structure": "a calculated one from the Materials Project"}, "notes_on_the_results": {"notes": ["Band gap in TASK, by VASP, on the structure that r²SCAN gave: 4.27 eV, indirect, from a point near k = (0.55, 0.55, 0) to Γ. The least direct gap is 4.44 eV, at Γ. Here k is in the reciprocal axes of the conventional cell.", "Band gap in r²SCAN itself, by our DFT code in the ground state: 3.24 eV, indirect, from a point near k = (0.56, 0.56, 0) to Γ."]}, "run_times": {"this_calculation": ["VASP, TASK ground state and band-edge search (14 atoms, 4×4×4 k-mesh): 3.1 min on 16 vCPUs (Intel Xeon)."]}}